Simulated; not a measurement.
{"what": "The least recoil energy that knocks Br off a surface, as in sputtering and in the ion step of plasma atomic layer etching", "surface": "bare Al(111), then modified (added Br: 9 in the cell, or 10.9 per nm²)", "kick": "It's given to the Br atom, along the outward normal.", "series": "Other records change the material, its ending, the modifier, its coverage, the kicked atoms or the angle.", "method": "Born–Oppenheimer molecular dynamics in plane-wave PAW DFT, with r²SCAN in VASP, a cutoff of 400 eV and no dipole correction. It has a shifted 2×2 mesh, Gaussian smearing of 0.2 eV, whose free energy it follows, and the PAW files Al and Br.", "search": "The kicked atoms are given one common velocity, and the rest start still, at 0 K. Velocity Verlet moves them on VASP's forces, with no thermostat and a time step that keeps each move under about 0.1 Å. As bonds stretch, the electrons are solved again from spin-polarised starts, and a lower state is taken. A trial near the threshold then goes back to about where that state became the lower. The energy that it still gains is added to the outward motion of the kicked atoms and their ligands. A trial ends once the leading atom has turned back, or has come clear, with whatever it carries, by 2.5 Å more than the covalent radii's sum and at least 4 Å, or by 0.8 Å less once it's over the whole slab and pulled by under 0.2 eV/Å. One that does neither in 1.6 ps or 700 steps (or in twice that, if it was then still rising), or that nears the slab's next image, counts as not leaving. One that is clear counts as leaving if it has energy to spare. That is its kinetic energy along the normal, less the binding that remains and the numerical drift of the total energy, of which a hot molecule, or one with atoms that weren't kicked, is charged only its rise's share. The binding comes from the slab and the fragment calculated apart, each neutral and as it stands. Kicks are tried until one that takes it off and one that doesn't lie within 6%. That assumes that a stronger kick never does less, which can fail where the atom runs into others or can take them with it. Where that seemed likely, a weaker kick was tried too.", "limits": "This is one site and one direction, and counts only the first flight. What leaves is taken to be neutral, and the electrons stay in their lowest state that was found. Their total spin is free to change, which a real flight may be too quick for, and would then cost more. There are no vibrations, which would spread the threshold, and no spin–orbit coupling, which would lower it for a heavy open-shell atom. It isn't the ion energy at which sputtering begins, since an ion passes on only part of its energy, and that has to be turned outwards.", "check_against_measurements": "Three thresholds in r²SCAN were checked against electron-beam damage. A threshold's largest part is the energy to free an atom, which was checked by 24 elements' cohesive energies, without zero-point or spin–orbit terms. In r²SCAN those are a mean of 0.36 eV (6%) off, and the differences between elements 0.51 eV (25%), of which 94% have the right sign. The three thresholds meet the marks that were set beforehand, but those differences miss theirs, of 20%, so a comparison between elemental solids is rough. Its bonds to other elements weren't checked.", "slab": "Al₆₀Br₉, over 83 Å². The slab was cut from the bulk crystal, with 5 atomic layers. The lowest 2 are held at the bulk's places. The modified layer is the lowest, in r²SCAN+rVV10 in our DFT code, of those that learned potentials proposed after 9,840 trial structures. A plasma leaves a layer that is less ordered, and often thicker. Its lattice is r²SCAN+rVV10's, from our DFT code. Its free atoms were relaxed in r²SCAN in VASP, to a largest force of 0.04 eV/Å.", "threshold_in_r²SCAN": {"eV": 3.1, "between_eV": [3.017, 3.14], "found": "where the spare energy vanishes, by interpolation", "the_Br_leaves_just_above_it_as": "Br₃Al"}, "doubts": ["Some of these results are doubtful; see the notes after them."], "the_kicked_atoms": {"about": "In r²SCAN, before the kick. Bonds are judged by distance, up to 1.25 times the covalent radii's sum, but none is counted between a compound's cations, and only one for an H on a non-metal. Bader's charges scatter by about 0.1 e between like atoms.", "kicked_mass_Da": 79.9, "depth_of_the_Br_under_the_highest_atom_Å": 0.0, "bonds_to_the_rest_Å": {"Br–Al": [2.24]}, "Bader_charges_e": {"the_kicked_Br": -0.75, "mean_of_the_atoms_that_hold_it": {"Al": 2.28}}}, "frozen_removal_energy": {"about": "The energy to take the kicked atoms far away with every atom frozen, theirs and the slab's, as single points on the r²SCAN structure. The slab and the free atoms are each neutral, and each the lowest that a few starting spins led to. The other methods start from r²SCAN's electronic states, and only rVV10 has long-range dispersion. Nothing relaxes, so it's more than a desorption energy.", "eV": {"r²SCAN": 4.34, "r²SCAN+rVV10": 4.44, "PBEsol": 4.39, "RPBE": 3.95}, "the_methods": "agree that it costs energy", "spread_eV": 0.49, "spread_%_of_r²SCAN's": 11.3, "moments_in_r²SCAN_μB": {"free Br": 1, "the slab that is left": 0.75}, "note": "The slab that is left has 0.7 μB in PBEsol and 0.8 μB in RPBE."}, "trials_in_r²SCAN": [{"kick_eV": 2.564, "outcome": "the Br turned back", "after_fs": 183, "steps_calculated": 49, "highest_rise_Å": 1.2, "drift_of_the_total_energy_%_of_the_kick": 0.8}, {"kick_eV": 2.779, "outcome": "Br₃Al comes clear, but would fall back", "after_fs": 1285, "steps_calculated": 332, "highest_rise_Å": 1.87, "kinetic_energy_along_the_normal_eV": 0.04, "binding_that_remains_eV": 0.05, "spare_eV": -0.02, "drift_of_the_total_energy_%_of_the_kick": 1.4}, {"kick_eV": 2.932, "outcome": "Br₃Al comes clear, but would fall back", "after_fs": 2337, "steps_calculated": 602, "highest_rise_Å": 1.93, "kinetic_energy_along_the_normal_eV": 0.0, "binding_that_remains_eV": 0.02, "spare_eV": -0.02, "drift_of_the_total_energy_%_of_the_kick": 0.8}, {"kick_eV": 3.017, "outcome": "Br₃Al comes clear, but would fall back", "after_fs": 2278, "steps_calculated": 587, "highest_rise_Å": 1.96, "kinetic_energy_along_the_normal_eV": 0.0, "binding_that_remains_eV": 0.02, "spare_eV": -0.02, "drift_of_the_total_energy_%_of_the_kick": -0.6}, {"kick_eV": 3.14, "outcome": "Br₃Al leaves", "after_fs": 1354, "steps_calculated": 350, "highest_rise_Å": 2.07, "kinetic_energy_along_the_normal_eV": 0.07, "binding_that_remains_eV": 0.06, "spare_eV": 0.01, "drift_of_the_total_energy_%_of_the_kick": -0.4}, {"kick_eV": 3.269, "outcome": "Br₃Al leaves", "after_fs": 1619, "steps_calculated": 418, "highest_rise_Å": 2.26, "kinetic_energy_along_the_normal_eV": 0.13, "binding_that_remains_eV": 0.03, "spare_eV": 0.1, "drift_of_the_total_energy_%_of_the_kick": -0.7}, {"kick_eV": 3.403, "outcome": "Br₃Al leaves", "after_fs": 907, "steps_calculated": 236, "highest_rise_Å": 4.83, "kinetic_energy_along_the_normal_eV": 0.31, "binding_that_remains_eV": 0.04, "spare_eV": 0.28, "drift_of_the_total_energy_%_of_the_kick": -2.0}, {"kick_eV": 3.543, "outcome": "Br₃Al leaves", "after_fs": 887, "steps_calculated": 231, "highest_rise_Å": 5.51, "kinetic_energy_along_the_normal_eV": 0.32, "binding_that_remains_eV": 0.01, "spare_eV": 0.31, "drift_of_the_total_energy_%_of_the_kick": 0.0}, {"kick_eV": 4.16, "outcome": "Br₃Al leaves", "after_fs": 841, "steps_calculated": 220, "highest_rise_Å": 5.65, "kinetic_energy_along_the_normal_eV": 0.4, "binding_that_remains_eV": 0.03, "spare_eV": 0.37, "drift_of_the_total_energy_%_of_the_kick": -0.3}, {"kick_eV": 5.153, "outcome": "Br₃Al leaves", "after_fs": 551, "steps_calculated": 148, "highest_rise_Å": 4.74, "kinetic_energy_along_the_normal_eV": 0.57, "binding_that_remains_eV": 0.08, "spare_eV": 0.47, "drift_of_the_total_energy_%_of_the_kick": 1.0}, {"kick_eV": 5.735, "outcome": "Br₃Al leaves", "after_fs": 580, "steps_calculated": 159, "highest_rise_Å": 4.7, "kinetic_energy_along_the_normal_eV": 0.49, "binding_that_remains_eV": 0.07, "spare_eV": 0.42, "gained_by_changes_of_spin_state_eV": 0.02, "drift_of_the_total_energy_%_of_the_kick": 0.3}, {"kick_eV": 6.05, "outcome": "Br₃Al leaves", "after_fs": 502, "steps_calculated": 141, "highest_rise_Å": 3.96, "kinetic_energy_along_the_normal_eV": 0.57, "binding_that_remains_eV": 0.09, "spare_eV": 0.47, "gained_by_changes_of_spin_state_eV": 0.03, "drift_of_the_total_energy_%_of_the_kick": 0.3}, {"kick_eV": 6.383, "outcome": "Br leaves", "after_fs": 149, "steps_calculated": 45, "highest_rise_Å": 3.38, "kinetic_energy_along_the_normal_eV": 0.74, "binding_that_remains_eV": 0.59, "spare_eV": 0.13, "gained_by_changes_of_spin_state_eV": 0.03, "drift_of_the_total_energy_%_of_the_kick": 0.4}], "the_slowest_flight_that_left": {"about": "In r²SCAN, after the kick of 3.14 eV. The rise, the kinetic energy and the pull are along the normal, for the centre of mass of the kicked atoms with any ligands that hung on them, less any that have broken away. Their moment is that within the PAW spheres, which hold only part of it.", "columns": ["fs", "rise_Å", "kinetic_energy_eV", "the_cell's_potential_energy_eV", "pull_back_eV_per_Å", "moment_μB"], "rows": [[22.29, 0.57, 2.15, 0.82, 2.52, 0.0], [45.67, 1.02, 0.95, 1.59, 2.75, 0.0], [341.75, 1.54, 0.66, 1.47, -0.07, 0.0], [388.5, 2.01, 0.13, 2.12, 2.02, 0.0]], "as_Br₃Al_comes_clear": {"angle_from_the_normal_deg": 12, "kinetic_energy_of_its_sideways_motion_eV": 0.0, "kinetic_energy_of_its_rotation_and_vibration_eV": 0.73, "kinetic_energy_of_the_slab_eV": 0.53, "largest_move_of_an_atom_of_the_slab_Å": 1.2}}, "least_energy_of_a_particle_that_could_give_the_kick": {"about": "By the kinematics of one elastic head-on collision, from the r²SCAN threshold. They hold only for one direct hit from behind the atom, as by an electron that has crossed a thin foil, and aren't thresholds for a plasma's ions.", "an_ion_eV": {"He": 17.0, "Ne": 4.81, "Ar": 3.49, "Kr": 3.1, "Xe": 3.29}, "an_electron_keV": 103.0}, "tests_of_the_method": {"The frozen removal energy in r²SCAN on a shifted 4×4 mesh": {"eV": 4.31, "difference_eV": -0.03, "difference_%": -0.8}}, "structure": {"about": "In Å, with atoms counted from 0.", "cell": [[9.77, 0.0, 0.0], [-4.885, 8.461, 0.0], [0.0, 0.0, 29.1]], "symbols": ["Al", "Al", "Al", "Al", "Al", "Al", "Al", "Al", "Al", "Al", "Al", "Al", "Al", "Al", "Al", "Al", "Al", "Al", "Al", "Al", "Al", "Al", "Al", "Al", "Al", "Al", "Al", "Al", "Al", "Al", "Al", "Al", "Al", "Al", "Al", "Al", "Al", "Al", "Al", "Al", "Al", "Al", "Al", "Al", "Al", "Al", "Al", "Al", "Al", "Al", "Al", "Al", "Al", "Al", "Al", "Al", "Al", "Br", "Br", "Br", "Br", "Al", "Al", "Br", "Br", "Al", "Br", "Br", "Br"], "positions": [[-1.628, 2.82, 2.0], [-1.628, 5.64, 2.0], [-4.071, 7.051, 2.0], [0.814, 1.41, 2.0], [0.814, 4.23, 2.0], [3.256, 0.0, 2.0], [3.256, 2.82, 2.0], [3.256, 5.64, 2.0], [0.814, 7.051, 2.0], [5.699, 1.41, 2.0], [5.699, 4.23, 2.0], [8.141, 0.0, 2.0], [-0.814, 1.41, 4.303], [-0.814, 4.23, 4.303], [-3.256, 5.64, 4.303], [1.628, 0.0, 4.303], [1.628, 2.82, 4.303], [-0.814, 7.051, 4.303], [4.071, 1.41, 4.303], [4.071, 4.23, 4.303], [1.628, 5.64, 4.303], [6.513, 0.0, 4.303], [6.513, 2.82, 4.303], [4.071, 7.051, 4.303], [-0.015, 0.003, 6.676], [-0.013, 2.815, 6.673], [-2.444, 4.207, 6.685], [-2.448, 7.019, 6.663], [2.421, 1.403, 6.626], [-0.001, 5.603, 6.692], [4.875, -0.026, 6.641], [4.877, 2.801, 6.665], [2.406, 4.204, 6.666], [2.43, 7.045, 6.632], [7.326, 1.408, 6.681], [4.882, 5.607, 6.637], [-4.065, 7.064, 8.939], [0.8, 1.461, 9.051], [-1.579, 2.827, 9.131], [-1.605, 5.615, 9.065], [3.254, 0.019, 8.944], [0.828, 4.24, 9.19], [0.815, 7.045, 8.998], [5.69, 1.391, 8.992], [3.232, 2.8, 9.019], [3.241, 5.647, 8.928], [8.117, 0.004, 9.016], [5.764, 4.226, 9.039], [1.59, -0.002, 11.241], [-0.821, 1.265, 11.405], [-2.96, 9.612, 15.112], [-0.876, 7.199, 11.255], [1.624, 5.684, 11.382], [6.468, -0.015, 11.568], [4.021, 1.498, 11.404], [4.039, 7.004, 11.322], [6.542, 2.712, 11.333], [-3.083, 10.44, 17.194], [-5.056, 10.048, 14.079], [0.781, 5.047, 13.708], [1.404, 8.638, 14.316], [-3.264, 5.738, 11.33], [4.052, 4.271, 11.151], [-2.74, 4.2, 13.266], [3.511, 2.433, 13.896], [1.944, 6.534, 15.195], [1.109, 6.267, 17.254], [-2.278, 7.462, 14.85], [4.147, 6.147, 14.841]], "held_atoms": [0, 1, 2, 3, 4, 5, 6, 7, 8, 9, 10, 11, 12, 13, 14, 15, 16, 17, 18, 19, 20, 21, 22, 23], "kicked_atoms": [66], "direction_of_the_kick": [0, 0, 1], "moves_of_over_0.2_Å_by_the_end_of_the_trial_at_3.14_eV": {"Al 50": [-0.52, 0.22, 0.05], "Al 53": [-0.09, 0.16, -0.41], "Br 57": [-1.18, -0.18, 0.04], "Br 58": [-0.37, 0.56, -0.18], "Br 59": [-0.59, 0.75, -0.46], "Br 60": [-0.04, -0.42, 7.04], "Br 63": [-0.1, 0.18, -0.22], "Br 64": [-0.24, 0.05, 0.79], "Al 65": [0.75, 0.55, 4.52], "Br 66": [0.39, 0.28, 0.87], "Br 67": [-0.87, 0.16, -0.27], "Br 68": [0.58, -0.16, 5.04]}}, "notes_on_the_results": {"doubts": ["The spare energy rises by only 0.03 eV between the two deciding kicks, so an error of 0.05 eV in it would move the threshold by about 7%."]}, "run_times": ["r²SCAN relaxation in VASP (69 atoms): 1,171 s on 32 vCPUs (AMD EPYC).", "single point in VASP (r²SCAN), 16 runs (65 to 69 atoms): 223 to 2,236 s each on 32 vCPUs (AMD EPYC, Intel Xeon).", "single points of a free atom or molecule in VASP, in several spin states (r²SCAN), 12 runs (1 to 4 atoms): 53 to 89 s each on 16 vCPUs (AMD EPYC, Intel Xeon).", "a leg of a r²SCAN trajectory in VASP, 29 runs (69 atoms): 207 to 9,196 s each on 32 vCPUs (AMD EPYC, Intel Xeon).", "single points in VASP (r²SCAN, r²SCAN+rVV10, PBEsol, RPBE), 2 runs (68 to 69 atoms): 311 to 430 s each on 32 vCPUs (AMD EPYC).", "single points of a free atom or molecule in VASP, in several spin states (r²SCAN, r²SCAN+rVV10, PBEsol, RPBE) (1 atoms): 83 s on 16 vCPUs (AMD EPYC).", "r²SCAN single point in VASP, with Bader's charges by critic2 (69 atoms): 198 s on 32 vCPUs (Intel Xeon)."]}